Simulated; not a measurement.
{"formula": "MgSn2Te3", "space_group": "Fddd", "property": "Mössbauer parameters", "of": {"nucleus": "119Sn"}, "method": {"name": "r²SCAN+rVV10", "program": "dft", "known_error": "In our tests its isomer shifts missed 27 measured ones by 0.12 mm/s on average, and its splittings were typically a quarter off, and too large for tin(II)."}, "notes": ["The parameters are for atoms at rest. Velocities are for the γ ray of 23.87 keV. The splitting has the sign of eQVzz, for the excited level's tabulated quadrupole moment Q of −132 mb (Stone, IAEA, INDC(NDS)-0833, 2021). A site's number counts its element's sites in the structure's order.", "The isomer shift is against CaSnO₃ or SnO₂, from the density at the nucleus by a straight line that is fitted to the measured shifts of 27 sites. How well it ranks similar crystals hasn't been tested.", "Spin–orbit coupling is left out, which can move the gradients at and beside Sn and Te. In our tests it moved some heavy elements' by next to nothing, and Bi's in Bi₂Se₃ by over half.", "The remaining notes are on the crystal's structure and ground state.", "Without spin–orbit coupling, a narrow gap in r²SCAN+rVV10 of a compound of Sb, Te, Hg or Tl can be too wide as well as too narrow."], "structure": {"origin_choice": 2, "cell": {"a": 8.781, "b": 12.455, "c": 26.364}, "sites": [["Mg", "16g", 0.125, 0.125, 0.0416], ["Sn", "16g", 0.125, 0.125, 0.3751], ["Sn", "16g", 0.125, 0.125, 0.5424], ["Te", "16e", 0.3576, 0.125, 0.125], ["Te", "32h", 0.1172, 0.368, 0.2115]], "relaxed_in": "r²SCAN+rVV10", "starting_structure": "a calculated one from the Alexandria database"}, "values": {"sites": {"Sn1": {"isomer_shift_mm_per_s": 3.57, "quadrupole_splitting_mm_per_s": 0.26, "Vzz_1e21_V_per_m2": -3.15, "asymmetry": 0.08, "Vzz_axis": "along b (towards a neighbouring Te)"}, "Sn2": {"isomer_shift_mm_per_s": 3.63, "quadrupole_splitting_mm_per_s": -0.22, "Vzz_1e21_V_per_m2": 2.65, "asymmetry": 0.28, "Vzz_axis": "along b (towards a neighbouring Te)"}}, "mean_isomer_shift_mm_per_s": 3.6}, "ground_state": {"method": "r²SCAN+rVV10", "program": "dft", "energy_above_hull_meV_per_atom": 38, "magnetic_order": "none"}, "notes_on_the_results": {"notes": ["By Löwdin's projections, Sn1's valence shell holds 1.89 s and 1.94 p electrons, of which the p orbital along the axis of Vzz holds 0.67 electrons, and the two across it 0.64 each on average; Sn2's valence shell holds 1.91 s and 1.89 p electrons, of which the p orbital along the axis of Vzz holds 0.61 electrons, and the two across it 0.64 each on average. These counts move charge from anions to cations, so they compare only between sites with like neighbours, and to about 0.03 electron. In our tests an imbalance of under 0.2 electron followed the gradient poorly. In a few test crystals an s electron was worth about +3.6 mm/s of shift, and a p electron −0.4."]}, "run_times": {"this_property": ["r²SCAN+rVV10 single point with electric field gradients (24 atoms, 48 k-points): 20 s on 16 vCPUs (AMD EPYC).", "r²SCAN+rVV10 single point (24 atoms, 48 k-points): 28 s on 16 vCPUs (AMD EPYC).", "Together these used 13 vCPU-minutes."]}}